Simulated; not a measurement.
{"formula": "HgCd4S5", "space_group": "R3m", "property": "Pockels effect", "method": {"name": "r²SCAN perturbation theory for χ⁽²⁾, the Raman tensors and the Born charges, and r²SCAN+rVV10 finite displacements for the vibrations at Γ, in a clamped cell at 0 K and at low optical frequency", "program": "The DFT code, with our own scripts for combining those by Veithen, Gonze and Ghosez's formula", "known_error": "In our tests on three crystals whose gaps in r²SCAN are under 1.5 eV, CdSe's r was 0.9 times the measured one, GaAs's 1.4 times, and CuCl's had the wrong sign."}, "notes": ["r is in Voigt's notation, with x along a and z along c. Symmetry gives the entries that aren't listed, and all change sign in the inverted crystal.", "Each largest value is over all polarisations of the light and directions of the field. The field's sense, which isn't given, is the one that makes r positive, and its parts' signs follow that.", "A field E changes the refractive index n by −n³rE/2.", "The tests that give the known error had no compound of Hg.", "The values leave out spin–orbit coupling.", "The remaining notes are on the crystal's structure and ground state.", "Without spin–orbit coupling, a narrow gap in r²SCAN+rVV10 of a compound of Sb, Te, Hg or Tl can be too wide as well as too narrow."], "structure": {"cell": {"a": 4.144, "c": 50.699}, "sites": [["Hg", "3a", 0, 0, 0], ["Cd", "3a", 0, 0, 0.1997], ["Cd", "3a", 0, 0, 0.3999], ["Cd", "3a", 0, 0, 0.5995], ["Cd", "3a", 0, 0, 0.7999], ["S", "3a", 0, 0, 0.0503], ["S", "3a", 0, 0, 0.2497], ["S", "3a", 0, 0, 0.45], ["S", "3a", 0, 0, 0.6494], ["S", "3a", 0, 0, 0.8499]], "relaxed_in": "r²SCAN+rVV10", "starting_structure": "a calculated one from the Alexandria database"}, "values": {"largest_r_pm_per_V": 7.35, "largest_n3r_pm_per_V": 115, "largest_n3r_over_the_permittivity_along_the_field_pm_per_V": 10.3, "of_the_largest_r": {"light_polarised": "at θ = 72° from z and φ = −30° from x", "field": "at θ = 71° from z and φ = −30° from x", "electrons_part_pm_per_V": 3.59, "ions_part_pm_per_V": 3.76, "clamped_permittivity_along_the_field": 11.2, "vibrations_that_give_most": [{"frequency_cm-1": 197, "part_pm_per_V": 1.45, "kinetic_energy": "89% on S"}, {"frequency_cm-1": 20, "part_pm_per_V": 1.11, "kinetic_energy": "61% on Hg, 26% on Cd and 12% on S"}, {"frequency_cm-1": 236, "part_pm_per_V": 0.55, "kinetic_energy": "79% on S and 21% on Cd"}]}, "r_pm_per_V": {"r22": 5.67, "r33": -4.69, "r13": 3.16, "r51": 3.09}, "electrons_parts_pm_per_V": {"r22": 2.76, "r33": -2.89, "r13": 1.52, "r51": 1.58}, "ions_parts_pm_per_V": {"r22": 2.91, "r33": -1.79, "r13": 1.64, "r51": 1.51}, "refractive_indices_for_light_polarised": {"across c": 2.504, "along c": 2.455}}, "ground_state": {"method": "r²SCAN+rVV10", "program": "dft", "energy_above_hull_meV_per_atom": 12, "magnetic_order": "none"}, "notes_on_the_results": {"notes": ["The electrons' response keeps r²SCAN's own gap, which is about 1.0 eV on its k-mesh, though a mesh can miss the band edges. The cell is clamped, as above its acoustic resonances, so the part that a piezoelectric strain adds is left out.", "The product n³r is largest for about the same light and field as r.", "The ratio of n³r to the clamped permittivity along the field is largest for about the same light and field as r."]}, "run_times": {"this_property": ["r²SCAN DFPT Raman tensors and χ⁽²⁾ with their ground state (10 atoms, 49 k-points, 784-point k-mesh for the density and further k-points of its own for the field's response): 15 min on 16 vCPUs (AMD EPYC).", "r²SCAN+rVV10 finite-difference Γ-point phonons with their ground state (10 atoms, 121 k-points): 62 s on 16 vCPUs (AMD EPYC).", "r²SCAN DFPT permittivity and Born charges with their ground state (10 atoms, 121 k-points, 1,323-point k-mesh for the density and further k-points of its own for the field's response): 2.7 min on 16 vCPUs (Intel Xeon).", "Together these used 5.1 vCPU-hours."]}}